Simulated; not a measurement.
{"formula": "C16H22Ce2O14P4", "space_group": "P-1", "property": "band gap and magnetic moments under pressure", "method": {"name": "r²SCAN+rVV10, from cells of slightly less and more volume with the shape and atoms relaxed, at 0 K", "program": "dft", "known_error": "In our tests of r²SCAN on nine mostly stiff crystals without moments, the gap's dE/d ln V was on average 1.0 eV from the measured one and its dE/dP 7 meV per GPa, though a soft crystal's error per GPa can be many times that, and those tests say nothing of a magnet's slopes."}, "notes": ["The remaining notes are on the crystal's structure and ground state.", "r²SCAN leaves the 4f electron of trivalent Ce at the Fermi level, which can make an insulator a metal. A partly filled 4f shell has several states in r²SCAN, and a calculation can end in one that is up to 0.1 eV per atom above the lowest.", "r²SCAN+rVV10 can choose the wrong magnetic order, or give one to a crystal that really has none."], "caution": "Some of these results are doubtful; see the notes after them.", "structure": {"cell": {"a": 5.622, "b": 9.495, "c": 11.543, "alpha": 73.69, "beta": 80.5, "gamma": 78.71}, "sites": [["Ce", "2i", 0.1463, 0.1854, 0.4884], ["H", "2i", 0.0976, 0.6865, 0.2016], ["H", "2i", 0.1571, 0.721, 0.8522], ["H", "2i", 0.1989, 0.2351, 0.8366], ["H", "2i", 0.2158, 0.0357, 0.1577], ["H", "2i", 0.33, 0.4748, 0.1256], ["H", "2i", 0.3342, 0.6905, 0.3662], ["H", "2i", 0.3566, 0.8545, 0.3604], ["H", "2i", 0.3919, 0.3394, 0.9651], ["H", "2i", 0.4282, 0.8857, 0.0185], ["H", "2i", 0.4352, 0.7631, 0.8719], ["H", "2i", 0.4778, 0.5754, 0.6706], ["C", "2i", 0.0341, 0.4209, 0.9107], ["C", "2i", 0.0735, 0.34, 0.8136], ["C", "2i", 0.1196, 0.021, 0.0887], ["C", "2i", 0.1238, 0.9137, 0.9195], ["C", "2i", 0.1855, 0.486, 0.0703], ["C", "2i", 0.2189, 0.409, 0.9815], ["C", "2i", 0.2396, 0.9363, 0.0096], ["C", "2i", 0.2566, 0.8134, 0.8416], ["P", "2i", 0.1949, 0.4491, 0.6699], ["P", "2i", 0.322, 0.8795, 0.6786], ["O", "2i", 0.0398, 0.6003, 0.6407], ["O", "2i", 0.0829, 0.9245, 0.6186], ["O", "2i", 0.2253, 0.3582, 0.5788], ["O", "2i", 0.2394, 0.7866, 0.3713], ["O", "2i", 0.4548, 0.0152, 0.6361], ["O", "2i", 0.4606, 0.4676, 0.6882], ["O", "2i", 0.49, 0.7474, 0.6415]], "relaxed_in": "r²SCAN+rVV10", "starting_structure": "a measured one from the Crystallography Open Database"}, "values": {"gap_slope_with_pressure_meV_per_GPa": -3.9, "gap_slope_with_log_volume_eV": 0.12, "least_direct_gap_slope_with_log_volume_eV": 0.11, "log_moment_slope_with_log_volume": null, "hydrostatic_bulk_modulus_GPa": 30.6}, "ground_state": {"method": "r²SCAN+rVV10", "program": "dft", "energy_above_hull_meV_per_atom": 93, "band_gap_eV": 1.15, "magnetic_order": "ferromagnetic", "kind_of_order_is_decided_in_this_method": false}, "notes_on_the_results": {"notes": ["With 2% less and more volume (steps of 0.02 in ln V), and the shape and atoms relaxed, in the same magnetic order, the pressure changes by +0.67 and −0.56 GPa, which is a bulk modulus of 30.6 GPa. Each 1% of volume changes a by 0.44%, b by 0.19% and c by 0.32%, and the angles too.", "The r²SCAN+rVV10 gap changes by −2 meV when squeezed and by +3 meV when stretched, so dE/d ln V is 0.12 eV and dE/dP is −3.9 meV per GPa.", "The gap stays direct, so the least direct gap has nearly the same slope.", "The moments are too weak for a slope, at 0.038 μB per atom. From the squeezed cell to the stretched one, the integral of the spin density's size is 0.038, 0.038 and 0.038 μB per atom.", "A slope of under 1 eV in the volume is within the method's error, so even its sign is unsure.", "The remaining notes are on the crystal's structure and ground state.", "The magnetic order is undecided, since the lowest states are too close to rank with confidence.", "Beside the open 4f shell of trivalent Ce, the gap in r²SCAN+rVV10 usually opens at the 4f levels, and one of this size was typically a third of HSE06's in our tests."]}, "run_times": {"this_property": ["r²SCAN+rVV10 relaxation in a fixed cell, 11 runs (58 atoms, 80 k-points, spin-polarised): from 10 min (5 steps) to 28 min (13 steps) on 16 vCPUs (AMD EPYC), summing to 3.5 h.", "r²SCAN+rVV10 single point with band energies, 3 runs (58 atoms, 80 k-points, bands at 50 k-points, spin-polarised): 72 to 89 s each on 16 vCPUs (AMD EPYC), summing to 4.0 min.", "Together these used 58 vCPU-hours."]}}